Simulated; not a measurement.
{"property": "binding energies and charge levels of a defect pair", "host": "cubic BN", "formula": "BN", "space_group": "F-43m", "defect": "C on a site of B next to Mg on a site of B", "symbol": "C_B–Mg_B", "method": "The defects' values and the gaps are calculated by DFT, and not measured. The main ones are the hybrid HSE06's, with PBE0's and r²SCAN's beside them where those were obtained. The program is the DFT code, a plane-wave PAW code, at 420 eV, with one mean-value k-point in each supercell. In every functional the cell is held at r²SCAN's lattice, and the host's sites and the distances between them are r²SCAN's. At each charge r²SCAN relaxed many starts in the small cell (sites, bonds made or broken, spins and random moves), and the best of those in the main cell. HSE06 then relaxed the best few at the charges that might be stable, with further starts where a carrier might settle on one atom. PBE0, whose gap is wider, relaxed HSE06's lowest states again. Charged cells have Kumagai and Oba's correction (Phys. Rev. B 89, 195205), by our own code, with the static permittivity. Band edges are the perfect crystal's in the same functional, a hybrid's from a coarse mesh plus r²SCAN's change to a fine one, and they aren't shifted to the measured gap. As a check of the size, r²SCAN's lowest structures were relaxed again in the large cell. There is no spin–orbit coupling, dispersion term or vibrational energy. Each run's spin is collinear and fixed. Open shells with no net spin were tried only on dangling bonds in a covalent crystal, or where some moments had turned over by themselves. Holes on separate anions were mostly tried only with parallel spins, so their net spin is undecided.", "known_error": "Against 60 measured levels of pairs, most of them in Si and none a deep one in an oxide, this method's HSE06 missed by 0.09 eV on average and by at most 0.42, so close levels or spins may be in the wrong order, and 14 of the 60 came out metastable or at or beyond a band's edge. Against 18 measured binding energies HSE06 missed by 0.21 eV on average and by at most 0.74, nearly always binding too strongly. Other functionals' values weren't checked against measurements. Levels in wide-gap oxides and nitrides are probably less sure, since they move with the share of exact exchange. The large cell moved about 95% of r²SCAN's levels and bindings by 0.09 eV or less, though it tends to move a layered host's further. Searching 61 defects again, with three times the random moves, found a lower state in HSE06 for 5 of them, by 0.2 to 0.5 eV, and at 7 of 183 stable charges.", "definitions": "The two parts are nearest neighbours of their kinds of site, and an interstitial lies beside its partner or on an atom beside it. A binding energy is the separate parts' energy less the pair's, so it's positive where they attract. At a fixed charge the parts share it in the cheapest way that their counted states allow, which may leave a hole (h⁺) or an electron (e⁻) to the crystal. At a given Fermi level each has its own stable charge, and electrons come and go at that level. A neutral defect is the lowest of its neutral state and its charged ones with their carriers given to the crystal, at the band's edge or self-trapped. Each charge has the lowest sites, shape and spin that were found for it, so a level may join states on unlike sites. Levels are thermodynamic. Stable charges, structures and unlabelled values are HSE06's. A level at or just beyond an edge is of a localised state, and may lie inside the real gap, above all where HSE06's is too narrow. Another functional's values are for the same charges, from its own valence band, and may lie outside its own gap. They're left out where no such state was obtained in it, or its lowest isn't counted. A state isn't counted if a carrier has over 30% of its weight spread on the far half of the atoms, so shallow, hydrogen-like levels are missing, and such a donor or acceptor shows as charged across the gap. Nor is one in which the host breaks down at an extreme charge, by joining its anions with more holes than the parts bring or by further atoms leaving their sites, though most that have a milder charge's shape do count, as do most pairs with v_O at +2. Such states weren't searched in full. A state's energy is its cell's less the perfect cell's, with its electrons exchanged at the valence band's top and no reservoir for its atoms. Its nearest atoms are in Å from its middle. An atom's moment is the spin in its share of the cell, which can be a neighbour's dangling bond's. A small v is a vacancy.", "notes_with_values_in_HSE06_unless_they_name_another_method": [], "band_gap_eV": {"HSE06": 5.79, "PBE0": 6.56, "r2SCAN": 5.0}, "binding_energies": {"at_fixed_charge": [{"reaction": "C_B(+1) + Mg_B(0) → C_B–Mg_B(+1)", "binding_eV": {"HSE06": 0.29, "PBE0": 0.29, "r2SCAN": 0.3, "r2SCAN_in_the_large_cell": 0.33}}, {"reaction": "C_B(+1) + Mg_B(-1) → C_B–Mg_B(0)", "binding_eV": {"HSE06": 0.8, "PBE0": 0.8, "r2SCAN": 0.78, "r2SCAN_in_the_large_cell": 0.76}}, {"reaction": "C_B(-1) + Mg_B(-1) → C_B–Mg_B(-2)", "binding_eV": {"HSE06": 0.06, "PBE0": 0.06, "r2SCAN": 0.04, "r2SCAN_in_the_large_cell": 0.02}}], "by_fermi_level_in_HSE06": [{"fermi_level": "the valence band's top", "reaction": "C_B(+1) + Mg_B(+1) + e⁻ → C_B–Mg_B(+1)", "binding_eV": {"HSE06": 0.22}}, {"fermi_level": "mid-gap", "reaction": "C_B(+1) + Mg_B(-1) → C_B–Mg_B(0)", "binding_eV": {"HSE06": 0.8}}, {"fermi_level": "the conduction band's bottom", "reaction": "C_B(-1) + Mg_B(-1) → C_B–Mg_B(-2)", "binding_eV": {"HSE06": 0.06}}], "between_neutral_defects_in_HSE06": {"binding_eV": {"HSE06": 5.45}, "with_their_carriers_in_the_crystal": []}, "further_apart_in_r2SCAN": {"charge": 0, "about": "Some pairings beyond nearest neighbours, on the nearest pair's kinds of site, each relaxed once at its spin, with no search. A negative energy means that it's bound more strongly.", "pairings": [{"sites_apart_Å": 3.61, "energy_above_the_nearest_pair_eV": {"r2SCAN": 0.2}}]}}, "stable_charges_in_HSE06": [1, 0, -2], "charge_transition_levels": [{"transition": "(+1/0)", "above_valence_band_eV": {"HSE06": 0.12, "PBE0": 0.46, "r2SCAN": -0.1, "r2SCAN_in_the_large_cell": -0.08}, "below_conduction_band_in_HSE06_eV": 5.68}, {"transition": "(0/-2)", "above_valence_band_eV": {"HSE06": 5.52, "PBE0": 5.9, "r2SCAN": 4.89, "r2SCAN_in_the_large_cell": 4.89}, "below_conduction_band_in_HSE06_eV": 0.28}], "levels_of_metastable_charges_between": [{"transition": "(0/-1)", "above_valence_band_eV": {"HSE06": 5.64, "r2SCAN": 4.9}, "below_conduction_band_in_HSE06_eV": 0.16}, {"transition": "(-1/-2)", "above_valence_band_eV": {"HSE06": 5.4, "r2SCAN": 4.89}, "below_conduction_band_in_HSE06_eV": 0.4}], "parts_alone": {"C_B": {"stable_charges_in_HSE06": [1, -1], "charge_transition_levels": [{"transition": "(+1/-1)", "above_valence_band_eV": {"HSE06": 5.15, "PBE0": 5.53, "r2SCAN": 4.53, "r2SCAN_in_the_large_cell": 4.52}, "below_conduction_band_in_HSE06_eV": 0.65}], "levels_of_metastable_charges_between": [{"transition": "(+1/0)", "above_valence_band_eV": {"HSE06": 5.28, "PBE0": 5.66, "r2SCAN": 4.53, "r2SCAN_in_the_large_cell": 4.54}, "below_conduction_band_in_HSE06_eV": 0.52}, {"transition": "(0/-1)", "above_valence_band_eV": {"HSE06": 5.02, "PBE0": 5.39, "r2SCAN": 4.52, "r2SCAN_in_the_large_cell": 4.51}, "below_conduction_band_in_HSE06_eV": 0.77}]}, "Mg_B": {"stable_charges_in_HSE06": [1, 0, -1], "charge_transition_levels": [{"transition": "(+1/0)", "above_valence_band_eV": {"HSE06": 0.07, "PBE0": 0.39, "r2SCAN": -0.09, "r2SCAN_in_the_large_cell": -0.07}, "below_conduction_band_in_HSE06_eV": 5.72}, {"transition": "(0/-1)", "above_valence_band_eV": {"HSE06": 0.62, "PBE0": 0.96, "r2SCAN": 0.38, "r2SCAN_in_the_large_cell": 0.35}, "below_conduction_band_in_HSE06_eV": 5.18}]}}, "states": [{"method": "HSE06", "charge": 1, "stable_for_fermi_levels_eV": [0.0, 0.12], "net_spin_μB": 1, "structure": "One C lies on a 4-fold site of B, with 4 N at 1.44 to 1.52 Å. One Mg lies on a 4-fold site of B, with 4 N at 1.82 to 1.85 Å. Those two atoms are 2.65 Å apart. Its largest moments, in μB, are 0.47 on N.", "energy_eV": {"HSE06": -1854.302}, "of_which_Kumagai_Oba_correction_eV": 0.292, "nearest_atoms": ["C -0.94 0.00 -0.94", "Mg 0.94 0.00 0.94", "N -0.17 0.95 -0.18", "N -1.81 0.83 -1.81", "N -1.78 -0.90 -0.04", "N -0.04 -0.90 -1.78", "N -0.13 -1.07 1.96", "N 1.96 -1.07 -0.13", "N 2.01 1.06 2.01"], "next_state_found": {"method": "HSE06", "higher_by_eV": {"HSE06": 0.06}, "net_spin_μB": 1, "structure": "One C lies on a 4-fold site of B, with 4 N at 1.43 to 1.53 Å. One Mg lies on a 4-fold site of B, with 4 N at 1.82 to 1.86 Å. Those two atoms are 2.63 Å apart. Its largest moments, in μB, are 0.37 on N and 0.12 on N."}}, {"method": "HSE06", "charge": 0, "stable_for_fermi_levels_eV": [0.12, 5.52], "net_spin_μB": 0, "structure": "One C lies on a 4-fold site of B, with 4 N at 1.43 to 1.53 Å. One Mg lies on a 4-fold site of B, with 4 N at 1.81 to 1.84 Å. Those two atoms are 2.63 Å apart.", "energy_eV": {"HSE06": -1854.186}, "of_which_Kumagai_Oba_correction_eV": 0, "nearest_atoms": ["C -0.93 0.02 -0.93", "Mg 0.93 -0.02 0.93", "N -0.17 0.97 -0.17", "N -1.81 0.85 -1.81", "N -0.03 -0.88 -1.77", "N -1.77 -0.88 -0.03", "N 1.97 1.03 1.97", "N 1.96 -1.07 -0.14", "N -0.14 -1.07 1.96"]}, {"method": "HSE06", "charge": -1, "stable_for_fermi_levels_eV": null, "net_spin_μB": 1, "structure": "One C lies 0.34 Å from a 4-fold site of B, with 3 N at 1.40 to 1.48 Å. One Mg lies on a 4-fold site of B, with 4 N at 1.82 to 1.84 Å. Those two atoms are 2.61 Å apart. Its largest moments, in μB, are 0.56 on C and 0.18 on N.", "energy_eV": {"HSE06": -1848.548}, "of_which_Kumagai_Oba_correction_eV": 0.179}, {"method": "HSE06", "charge": -2, "stable_for_fermi_levels_eV": [5.52, 5.79], "net_spin_μB": 0, "structure": "One C lies 0.72 Å from a 4-fold site of B, with 3 N at 1.41 to 1.52 Å and 1 B at 1.58 Å. One Mg lies on a 4-fold site of B, with 4 N at 1.81 to 1.85 Å. Those two atoms are 2.71 Å apart. Of the host's other atoms, these have drawn apart: N–B from 1.56 to 2.06 Å.", "energy_eV": {"HSE06": -1843.15}, "of_which_Kumagai_Oba_correction_eV": 0.782, "nearest_atoms": ["C 1.12 0.72 0.24", "Mg -1.12 -0.72 -0.24", "N -0.04 0.23 0.88", "N 1.59 2.02 0.68", "N 1.60 0.09 -1.06", "B 2.26 0.77 1.34", "N -2.21 0.28 -1.29", "N -0.10 -1.84 -1.26", "N -2.17 -1.83 0.81", "B 0.68 -0.83 1.67", "B 2.51 -0.85 -0.23"], "next_state_found": {"method": "HSE06", "higher_by_eV": {"HSE06": 0.1}, "net_spin_μB": 0, "structure": "One C lies 0.70 Å from a 4-fold site of B, with 3 N at 1.41 to 1.52 Å and 1 B at 1.59 Å. One Mg lies on a 4-fold site of B, with 4 N at 1.81 to 1.85 Å. Those two atoms are 2.66 Å apart. Of the host's other atoms, these have drawn apart: B–N from 1.56 to 2.17 Å."}}, {"method": "HSE06", "charge": -3, "stable_for_fermi_levels_eV": null, "net_spin_μB": 1, "structure": "One C lies 0.75 Å from a 4-fold site of B, with 2 N at 1.38 to 1.42 Å and 1 B at 1.56 Å. One Mg lies on a 4-fold site of B, with 4 N at 1.83 to 1.92 Å. Those two atoms are 2.53 Å apart. Of the host's other atoms, these have drawn apart: B–N from 1.56 to 2.41 Å. Its largest moments, in μB, are 0.59 on C and 0.14 on N.", "energy_eV": {"HSE06": -1836.189}, "of_which_Kumagai_Oba_correction_eV": 1.951}], "search": {"charges_tried": [-4, -3, -2, -1, 0, 1, 2], "r2SCAN_relaxations_in_the_small_cell": 326, "r2SCAN_relaxations_in_the_main_cell": 32, "HSE06_relaxations": 16}, "host_crystal": {"lattice": "relaxed in r²SCAN", "primitive_cell_Å": ["1.8048 -1.8048 0.0000", "-1.8048 0.0000 -1.8048", "1.8048 1.8048 0.0000"], "atoms_Å": ["B 0.0000 0.0000 0.0000", "N 0.9024 -0.9024 -0.9024"], "static_permittivity_in_r2SCAN_xx_yy_zz": [6.9, 6.9, 6.9], "supercells": {"small": {"atoms": 96, "nearest_image_Å": 8.8}, "main": {"atoms": 216, "nearest_image_Å": 10.8, "matrix": [[-3, 0, 3], [-3, 0, -3], [-3, -6, -3]], "k_point": [0.23, -0.23, -0.25]}, "large": {"atoms": 512, "nearest_image_Å": 14.4}}}, "run_times": ["search of many r²SCAN relaxations, four at a time, in the small cell, 11 runs (96 atoms): 347 to 795 s each on 16 vCPUs (AMD EPYC).", "r²SCAN relaxation, in the main cell, 34 runs: 24 to 135 s each on 8 vCPUs (AMD EPYC).", "HSE06 band edges, in the primitive cell (2 atoms): 5 s on 32 vCPUs (AMD EPYC).", "r²SCAN band edges, in the primitive cell, 2 runs (2 atoms): 6 to 28 s each on 32 vCPUs (AMD EPYC).", "HSE06 relaxation, in the main cell, 17 runs: 4 to 17 s each on one H100.", "r²SCAN relaxation, in the large cell, 4 runs: 4 to 9 s each on one H100.", "PBE0 relaxation, in the main cell, 4 runs: 4 to 9 s each on one H100.", "PBE0 band edges, in the primitive cell (2 atoms): 5 s on 32 vCPUs (AMD EPYC)."]}